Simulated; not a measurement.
{"material": "amorphous Zr₇₉Si₂₁", "nominal_atomic_percent": {"Si": 21.0, "Zr": 79.0}, "how_its_cells_were_made": "The learned potential PET-MAD-S 1.6 cooled 6 melts of about 100 atoms (starting temperature 2400 to 2600 K) at 26 to 28 K/ps, with its pressure corrected to DFT's, to 45% of their starting temperature, and then to 300 K in a few ps. VASP, in r²SCAN at one k-point, without spin, then relaxed each glass's atoms and volume at 0 K. So fast a quench leaves more disorder than a real glass has, and the composition may really crystallise or unmix.", "cell": "Number 1 of 6. One cell's values scatter about the glass's.", "atoms_in_the_cell": {"Si": 21, "Zr": 79}, "structure": {"method": "A learned potential's quench, relaxed in r²SCAN by VASP.", "cubic_cell_side_angstrom": 12.839, "positions_angstrom": {"Si": [[12.4, 8.11, 5.09], [10.65, 12.71, 5.22], [3.31, 5.87, 5.0], [4.03, 3.76, 11.45], [3.08, 8.23, 9.86], [8.31, 7.5, 5.28], [5.24, 9.69, 1.02], [1.81, 0.77, 12.71], [7.52, 0.47, 9.34], [6.26, 4.65, 8.46], [4.77, 9.65, 4.94], [0.77, 12.48, 7.8], [6.93, 1.84, 0.84], [12.61, 3.85, 4.29], [8.73, 5.55, 0.53], [7.6, 8.09, 10.91], [1.77, 8.5, 2.14], [10.08, 5.29, 8.77], [9.56, 10.1, 2.05], [11.95, 3.49, 0.16], [9.65, 9.73, 7.63]], "Zr": [[8.08, 5.36, 10.65], [2.38, 8.37, 5.18], [6.47, 7.36, 0.41], [5.87, 12.31, 1.98], [0.85, 2.55, 8.33], [5.74, 12.27, 5.31], [1.2, 3.05, 2.06], [8.19, 10.59, 9.76], [0.41, 0.2, 10.5], [5.62, 7.17, 5.65], [8.21, 4.94, 6.4], [9.99, 9.61, 4.71], [10.76, 10.84, 12.31], [3.19, 0.96, 7.4], [0.66, 10.5, 3.86], [3.6, 3.71, 8.73], [1.56, 0.2, 2.5], [6.2, 4.41, 0.47], [9.02, 0.14, 1.12], [0.3, 8.56, 11.07], [8.36, 12.16, 3.85], [4.39, 7.45, 2.8], [3.27, 5.27, 0.75], [4.04, 4.0, 3.06], [2.63, 11.34, 5.92], [9.2, 2.97, 12.5], [11.57, 10.8, 9.34], [6.4, 2.7, 10.67], [7.17, 9.86, 6.44], [11.93, 0.83, 0.23], [5.35, 11.92, 8.53], [2.43, 10.89, 9.47], [11.28, 3.74, 6.74], [10.66, 7.26, 6.97], [10.21, 8.0, 9.78], [2.19, 3.41, 5.63], [2.18, 5.91, 10.75], [11.15, 0.8, 7.87], [12.82, 5.55, 8.96], [8.98, 7.42, 2.53], [3.63, 1.05, 10.45], [0.96, 8.38, 8.01], [5.19, 4.05, 5.81], [7.73, 10.22, 0.07], [6.94, 9.41, 3.24], [6.88, 5.63, 3.47], [3.64, 11.56, 12.57], [6.17, 1.88, 7.46], [11.14, 5.2, 1.95], [3.68, 1.2, 4.2], [0.58, 6.31, 0.41], [5.17, 6.3, 10.59], [3.24, 8.32, 12.63], [11.84, 8.42, 2.25], [0.71, 5.88, 6.23], [1.34, 3.16, 11.54], [6.48, 12.7, 11.77], [4.17, 1.86, 0.7], [8.79, 2.8, 8.63], [0.78, 10.82, 0.54], [11.51, 11.9, 2.73], [9.93, 7.99, 12.64], [12.11, 10.69, 6.46], [7.4, 7.43, 8.25], [5.34, 9.67, 10.79], [10.57, 5.78, 4.52], [8.58, 3.54, 2.59], [11.1, 5.58, 11.48], [1.21, 6.03, 3.28], [8.89, 2.1, 5.56], [4.48, 9.19, 7.69], [11.42, 2.94, 10.15], [8.62, 12.29, 7.05], [9.82, 0.37, 10.73], [6.44, 1.99, 3.68], [0.32, 0.96, 5.34], [3.41, 10.59, 2.77], [3.53, 6.31, 7.74], [10.97, 2.02, 3.0]]}}, "density": {"method": "The volume that VASP's r²SCAN gave after the learned potential's quench.", "known_error": "Against 31 measured amorphous metals it was 3% high on average, and its root-mean-square error in a change was 9%.", "g_per_cm3": 6.12}, "resistivity": {"method": "Calculated by the Kubo–Greenwood formula, in r²SCAN without spin, by our plane-wave PAW DFT code, at 500 eV on a shifted 3×3×3 mesh. The formula's delta function is broadened to a half-width of 0.1 eV at 1/e of its height. The conductivity is averaged over the axes. The structure is VASP's relaxed one, with no thermal motion, so the temperature enters only by the Fermi function. Spin–orbit coupling, localisation beyond the cell, and a real sample's impurities, voids and surfaces are left out.", "known_error": "It narrowly missed our bar on 93 measured amorphous metals with under 40% of Mn, Fe and Co. It was about 10% low on average, and the root-mean-square error of the logarithm was 26% (32% among films), against 53% for one constant. By a split made afterwards, the 71 that are based on transition metals give 21% against 28%, with 83% of clearly different pairs in the right order, where our bar is 85%. All ten that measure over 300 µΩ cm came out at 0.4 to 0.7 of that. Only one of the 93 held nitrogen, and none was a boride or phosphide of an early transition metal.", "at_300_k_microohm_cm": 182.0, "at_other_broadenings_microohm_cm": {"0.05 eV": 179.0, "0.2 eV": 179.0, "0.4 eV": 170.0}, "notes_on_the_results": {"cautions": ["Among the checked alloys that were calculated at 100 to 200 µΩ cm, one constant did as well as this method (22%), so a small difference from another such alloy may not be real."]}}, "density_of_states": {"method": "Our sums over the same levels, in r²SCAN without spin, by our plane-wave PAW DFT code, each broadened by exp(−x²/s²) with s = 0.15 eV, and counting both spins.", "known_error": "It wasn't checked against measurements. A measured Sommerfeld coefficient is larger than the bare one, by the electrons' coupling to vibrations and spins.", "at_the_fermi_level_per_ev_and_atom": 0.93}, "run_times": ["r²SCAN ground state and Kubo–Greenwood sums in our DFT code (100 atoms): 317 s on 16 vCPUs (AMD EPYC)."]}